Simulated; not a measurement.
{"formula": "Y3Au", "space_group": "Pnma", "property": "Mössbauer parameters", "of": {"nucleus": "197Au"}, "method": {"name": "r²SCAN", "program": "dft", "known_error": "Those of linear gold(I) were 11 to 38% too small, and those of square-planar gold(III) up to 1.9 mm/s off, most of all where the measured one is near zero. These runs use the DFT code's usual PAW data, as the ground state did."}, "notes": ["The hyperfine field rests on the calculated magnetic order, leaves out its orbital and dipolar parts, which can be as large, and isn't given as a value. It has hardly been tested at this nucleus, and may be several times off.", "Spin–orbit coupling is left out, which can move the gradients at and beside Au. In our tests it moved some heavy elements' by next to nothing, and Bi's in Bi₂Se₃ by over half.", "The gradients are those of the magnetic state, whose order, uneven filling of the orbitals or slight distortion can give a site a gradient or an asymmetry that the structure's symmetry forbids.", "The line was fitted to shifts from −1.47 to +2.45 mm/s, so one outside that range may be further off."], "caution": "The crystal's structure or ground state is in some doubt; see the notes after the results.", "values": {"sites": {"Au": {"isomer_shift_mm_per_s": null, "quadrupole_splitting_mm_per_s": 3.17, "Vzz_1e21_V_per_m2": 29.3, "asymmetry": 0.36, "Vzz_axis": "at 41° to its shortest bond (to Y)", "contact_hyperfine_field_T": null}}}, "structure": {"cell": {"a": 7.11, "b": 9.91, "c": 6.605}, "sites": [["Y", "4c", 0.021, 0.25, 0.1313], ["Y", "8d", 0.1834, 0.0596, 0.6836], ["Au", "4c", 0.3946, 0.25, 0.9485]], "relaxed_in": "r²SCAN", "starting_structure": "a calculated one from the Alexandria database"}, "ground_state": {"method": "r²SCAN", "program": "dft", "energy_above_hull_meV_per_atom": 23, "magnetic_order": "ferromagnetic"}, "notes_on_the_results": {"notes": ["The parameters are for atoms at rest. Velocities are for the γ ray of 77.3 keV. The splitting has the sign of eQVzz, for the ground level's tabulated quadrupole moment Q of +547 mb (Stone, IAEA, INDC(NDS)-0833, 2021).", "At Au the isomer shift comes out as +7.23 mm/s.", "At Au the calculation gives a contact hyperfine field of +15.3 T, counted as positive along the crystal's net spin moment.", "By Löwdin's projections in the DFT code, Au's d orbitals hold 9.51 electrons, and dxy + dx²−y² − (dxz + dyz)/2 − dz² is 0.00, with z along the axis of Vzz. These counts move charge from anions to cations, so they compare only between sites with like neighbours, and to about 0.03 electron. A positive imbalance makes Vzz more positive, but uneven p orbitals, which aren't counted, often outweigh it.", "The isomer shift is against a source in Pt, from the density at the nucleus by a straight line that is fitted to the measured shifts of 12 sites. It misses those by nearly a fifth of their range, so the shift isn't given as a value.", "The remaining notes are on the crystal's structure and ground state.", "DFT often gives a metal weak moments that the real one lacks, so this one's may not be real."]}, "run_times": {"this_property": ["r²SCAN single point with electric field gradients (16 atoms, 420 k-points, spin-polarised): 4.7 min on 16 vCPUs (Intel Xeon).", "r²SCAN single point with electric field gradients on a coarser k-mesh as a check (16 atoms, 200 k-points, spin-polarised): 2.4 min on 16 vCPUs (Intel Xeon).", "r²SCAN single point (16 atoms, 200 k-points, spin-polarised): 75 s on 16 vCPUs (AMD EPYC).", "Together these used 2.2 vCPU-hours."]}}